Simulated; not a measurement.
{"formula": "Na14Ba14CaN6", "space_group": "Fm-3m", "property": "orbital make-up of the electronic states", "method": {"name": "r²SCAN, with Löwdin's projections of the states", "program": "our DFT code", "known_error": "In our tests on 61 crystals, our DFT code and VASP agreed within 0.05 eV on a centre and 1 point on a share nine times in ten, but another choice of orbitals often changes a share by 10 to 60% of itself, and typically moves a centre by 0.1 eV, or by 0.3 for an early metal's d and 0.7 for a metal's p."}, "notes": ["Our DFT code projects the states on free atoms' orbitals, made orthogonal by Löwdin's method, and our own script averages over energy, so counts and shares are approximate.", "A shell's centre is the mean energy of the middle 80% of its filled states, over all its element's atoms, and its marks are the means around their 10% and 90% points. Its count includes its share of the bonds, so a formally empty shell has one too.", "What a shell has below the lowest energy that is counted, as in the 2s bands of N, O and F, is left out, so its count can be short.", "Energies are from the Fermi level, and states are counted down to −12 eV, or −17 for Ba 5p. A shell may have gaps between its marks, so its centre is a mean and needn't be a level. Weight in a distant band can pull a mark far out, and the centre too.", "Densities of states are of both spins, and are converged to about 5%, except beside narrow peaks and in dips. Those at the Fermi level are averaged over about 0.1 eV, so beside a steep edge they take in its tail.", "The empty d shells of Ba and Ca are projected on for the shares, and not for the counts.", "The d shells of Ba and Ca are wide enough to take in part of the neighbours' states, so their weight at the Fermi level can be too high.", "These states are calculated without spin–orbit coupling, which would split Ba 5p."], "caution": "Some of these results are doubtful; see the notes after them.", "values": {"filled_shells": {"Ba 5p": {"electrons_per_atom": 6.0, "centre_eV": -14.16, "lower_mark_eV": -15.0, "upper_mark_eV": -13.2}, "N 2p": {"electrons_per_atom": 4.7, "centre_eV": -2.07, "lower_mark_eV": -2.5, "upper_mark_eV": -1.7}}, "states_at_the_fermi_level_per_eV_per_atom": 0.53, "mean_states_per_eV_per_atom_in_ranges_from_the_fermi_level": {"−1.5 to 0 eV": 0.37, "−0.3 to 0 eV": 0.41, "0 to 0.3 eV": 0.53, "0 to 1.5 eV": 0.85}, "shares_at_the_fermi_level_percent": {"Ba 5d": 34, "N 2p": 4, "the rest": 63}, "states_at_the_fermi_level_per_eV_per_atom_of_its_element": {"Ba 5d": 0.45, "Ca 3d": 0.018, "N 2p": 0.11}}, "structure": {"cell": {"a": 17.972}, "sites": [["Na", "24d", 0, 0.25, 0.25], ["Na", "32f", 0.3276, 0.3276, 0.3276], ["Ba", "24e", 0.2808, 0, 0], ["Ba", "32f", 0.1053, 0.1053, 0.1053], ["Ca", "4a", 0, 0, 0], ["N", "24e", 0.1429, 0, 0]], "relaxed_in": "r²SCAN", "starting_structure": "a calculated one from the Materials Project"}, "ground_state": {"method": "r²SCAN", "program": "our DFT code", "energy_above_hull_meV_per_atom": 0, "magnetic_order": "none"}, "notes_on_the_results": {"notes": ["Within 1.5 eV of the Fermi level the density of states, per eV and atom and averaged over about 0.1 eV, is highest (1.23) at +0.85 eV. Within 1.5 eV of the Fermi level it is lowest (0.25) at −1.00 eV.", "The rest of the states lies in shells that aren't named, such as most elements' outer s, or in no orbital, as between the atoms. At the Fermi level it is so large that the named shells are a poor description. Most metals' empty p shells aren't projected on, so their neighbours' counts and shares take in part of that weight."]}, "run_times": {"this_property": ["Our DFT code, r²SCAN single point with density of states, 2 runs (35 atoms, 4×4×4 k-mesh, 7×7×7 k-mesh for the density of states): 82 to 90 s each on 16 vCPUs (AMD EPYC).", "Of these, the runs added for the analysis of the shells (methods run: r²SCAN) used 22 vCPU-minutes.", "Of these, the runs added for the analysis of the Fermi level (methods run: r²SCAN) used 24 vCPU-minutes.", "A calculation may also rest on runs that weren't added for it."]}}